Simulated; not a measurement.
{"step": "Ru(acac)2(CO)2* → Ru(acac)2(CO)* + CO*", "covered_by": "Si*, 10 in the cell, or 5.9 a nm²", "abbreviations": {"acac": "acetylacetonate, C5H7O2"}, "face": "Ru(10-15)", "about": "Part of a network of reactions for the thermal atomic layer deposition of Ru on itself. The slab was cut from the crystal at rev-vdW-DF2's lattice (a = 2.711, c = 4.276 Å), and is 7.2 Å thick, with its lowest 50% of atoms held. It has narrow (0001) terraces, between steps of both close-packed sorts. In rev-vdW-DF2's tests of this slab with Cl, CO and an adatom, a finer k-mesh than the energies' moved an energy of adsorption by up to 0.01 eV (0.6%), a wider cell (where the site was the same) by 0.01 eV (0.6%), and more held layers by 0.13 eV (7.0%), where the percentages are of those energies' mean size.", "method": "Plane-wave PAW DFT in our DFT code. rev-vdW-DF2 made the structures and vibrations, from starts that learned potentials proposed, and r²SCAN+rVV10, optB88-vdW and RPBE are single points on those structures. optB88-vdW is close kin to rev-vdW-DF2, so their agreement shows little. RPBE has no dispersion, so it binds large fragments too weakly, to the slab and to each other. A star marks what is adsorbed. Energies are electronic, with no zero-point energy unless they say so. PET-MAD ran with D3 dispersion. The slab is Ru100, with its lowest 50 atoms held, in a cell of 1.69 nm² by 27.5 Å, with a dipole correction. Its k-mesh is 2×2 shifted for structures and 2×2 shifted for energies, which are extrapolated from a Gaussian smearing of 0.2 eV. Each energy had a search for lower electronic states. rev-vdW-DF2's also tested for a magnet, and the other methods have spin only where it found one. In a bond or a structure the slab's atoms are marked (s) and the layer's (l), and z is from the slab's highest atom under the layer alone. Atoms count as bonded within 1.22 times the sum of their covalent radii plus 0.1 Å, and hollows of different stacking aren't told apart. Wavenumbers are with the slab held still, so by the reduced mass the stretch of a bond to one of its atoms is too low, by up to about half where that atom is much the lighter. The layer is held still too, so the stretch of a heavy atom's bond to one of its light atoms can be several times too low. The layer serves as the surface. Its atoms stay near their places in the lowest arrangement found in which all touch the slab, and none of the slab's moves by over about 1.8 Å. Each energy is taken against that layer alone. Whatever the equation names is added to the whole layer. Whether such a layer would form, or last at a process's temperature, isn't tested here. Each reactant and product is at its lowest found, in a cell of its own with the whole layer.", "the_layer_alone_in_rev-vdW-DF2": {"copies_by_their_bonds": {"Si to 5 Ru": 10}, "contacts_of_bonding_length_between_copies": {"Si–Si": 10}}, "search": "The learned potential PET-MAD began 18 scans and 40 guesses with the bonds half made, and refined the lowest. DFT tried 2 of its lowest paths, and a lower one may exist. Moves between sites are taken to be faster than the step.", "known_errors": ["Against 15 barriers of small molecules on Ru, Rh, Ir and NiAl, derived from measurements (three are those of functionals that match molecular beams, one of them RPBE), the mean absolute error was 0.41 eV (46% of the mean size) in rev-vdW-DF2, 0.50 (55%) in r²SCAN+rVV10, 0.35 (39%) in optB88-vdW and 0.16 (18%) in RPBE. On average rev-vdW-DF2 put the 7 from the gas 0.56 eV (77%) too low, the 5 splittings on the surface 0.29 eV (31%) too low and the 3 recombinations 0.28 eV (22%) too high. In rev-vdW-DF2, 29 differences between them of over 0.2 eV (0.87 on average) were 58% off, and 86% had the right sign. So rev-vdW-DF2 missed our pass mark (0.2 eV and 25%, with differences under 50% off and 85% right in sign). RPBE met it. Trends between faces are barely tested. No measured case had a halogen, a precursor or a large ligand, or was on Mo or a silicide.", "In all 26 whole reactions that were checked against tabulated enthalpies (of metal halides, carbonyls and RuO₄), all four methods put the way from the gaseous precursor to the film too far uphill, by a mean 1.6 to 1.9 eV a molecule (47% to 57% of the mean size). Their spread doesn't show this error, and how it's shared among the steps is unknown.", "That check is of clean faces. Among spectators only two values were checked, water's binding among O on Ru and CO's barrier to burning among O on Rh (with 0.44 of a layer, against the measured 0.5), and the mean absolute error was 0.18 eV (20% of the mean size) in rev-vdW-DF2, 0.33 (37%) in r²SCAN+rVV10, 0.18 (21%) in optB88-vdW and 0.27 (30%) in RPBE. These are too few for a pass.", "A lower arrangement may exist. A fragment that is no step's reactant has seldom had such a start.", "Of 161 random states and tops on covered faces, a search twice as long from another seed found one lower by over 0.1 eV for 29 (18%), by 1.12 eV at most, and only a higher one for 25. It found one for 1 of the 2 that had none.", "In 14 random cases with no spin in the narrower cells, VASP's r²SCAN+rVV10 gave the saddles' heights over their two ends within 0.008 eV of this program's on average (1.0% of their mean size), and 0.04 eV at worst."], "outcome": "The top is a saddle that was converged on DFT's forces, with a negative curvature along its mode. DFT relaxations from its two sides gave the structures before and after it. Those could stop at 0.05 eV/Å, so either may be a shelf and no true minimum.", "top_above_the_reactants_eV": {"covered": {"rev-vdW-DF2": 0.01, "r²SCAN+rVV10": 0.0, "optB88-vdW": 0.0, "RPBE": 0.0, "range": "0.01 eV, of values near zero (0.01 eV without RPBE)"}}, "top_above_the_free_molecule_eV": {"covered": {"rev-vdW-DF2": -1.86, "r²SCAN+rVV10": -2.39, "optB88-vdW": -1.96, "RPBE": 0.88, "range": "3.27 eV, 184% of their mean size (0.53 eV without RPBE)", "signs": "differ, but only by RPBE's"}}, "rates": {"about": "By transition-state theory, at kT/h over the highest in free energy of the top and the two sides, with no tunnelling, diffusion or count of equivalent paths. Where two fragments meet, a constant is per site, and is to be multiplied by both coverages. The adsorbate's atoms vibrate harmonically on a rigid slab, with imaginary modes and those under 50 cm⁻¹ raised to that, which understates the entropy of what is loosely bound. They leave out the layer's own vibrations and the entropy of its arrangements. The products apart have no energy here, so no rise to them is counted.", "°C": [200, 300, 400], "forward": {"rev-vdW-DF2_zero_point_change_to_the_top_eV": -0.01, "rev-vdW-DF2_prefactor_over_the_top_at_300_°C_per_s": "2.7e+12", "log10_rate_constant_per_s": {"rev-vdW-DF2": [12.4, 12.4, 12.4], "r²SCAN+rVV10": [12.5, 12.5, 12.5], "optB88-vdW": [12.5, 12.5, 12.5], "RPBE": [12.5, 12.5, 12.5], "range": [0.1, 0.1, 0.1], "range_without_RPBE": [0.1, 0.1, 0.1]}}, "from_the_gas": {"about": "Of an ideal gas that is trapped at every collision, and then either leaves or takes this step, on 15 sites a nm².", "collisions_per_site_and_s_at_10_Pa": [4300.0, 3900.0, 3600.0], "log10_chance_per_collision": {"rev-vdW-DF2": [0.0, 0.0, 0.0], "r²SCAN+rVV10": [0.0, 0.0, 0.0], "optB88-vdW": [0.0, 0.0, 0.0], "RPBE": [-17.1, -15.4, -14.2], "range": [17.1, 15.4, 14.2], "range_without_RPBE": [0.0, 0.0, 0.0]}}}, "in_rev-vdW-DF2": {"apart": {"Ru(acac)2(CO)2*": "Ru to 1 Ru; O to 1 Ru (×2); O to 1 Si; C to 2 Ru"}, "along_the_path": {"before": {"eV_against_the_top_on_the_structures_mesh": -0.01, "parting_Ru1–C30_Å": 2.21, "bonded": "Ru to 1 Ru; O to 1 Ru (×2); O to 1 Si; C to 2 Ru"}, "top": {"eV_against_the_top_on_the_structures_mesh": 0.0, "parting_Ru1–C30_Å": 2.38, "bonded": "Ru to 1 Ru; O to 1 Ru; O to 1 Si; C to 2 Ru"}, "after": {"eV_against_the_top_on_the_structures_mesh": -0.5, "parting_Ru1–C30_Å": 3.85, "bonded": "Ru to 2 Ru and 1 Si; O to 1 Ru; O to 1 Si; C to 2 Ru"}}, "at_the_top": {"bonds_to_the_slab_Å": {"Ru1–Ru(s)": [2.87], "O7–Ru(s)": [2.33], "O21–Si(l)": [1.83], "C30–Ru(s)": [1.9, 2.52]}, "own_bonds_Å": {"C2–C6": 1.49, "Ru1–O7": 2.08, "C6–O7": 1.31, "C6–C8": 1.4, "C8–C10": 1.41, "C10–C11": 1.51, "Ru1–O15": 2.06, "C10–O15": 1.28, "C16–C20": 1.48, "Ru1–O21": 2.21, "C20–O21": 1.36, "C20–C22": 1.37, "C22–C24": 1.44, "C24–C25": 1.5, "Ru1–O29": 2.04, "C24–O29": 1.27, "Ru1–C30": 2.38, "C30–O31": 1.2, "Ru1–C32": 1.82, "C32–O33": 1.16}, "bader_charge_e": -0.78, "bader_charges_e": {"Ru1": 1.17, "C2": -0.01, "C6": 0.68, "O7": -1.09, "C8": -0.05, "C10": 0.76, "C11": 0.02, "O15": -1.07, "C16": 0.01, "C20": 0.55, "O21": -1.31, "C22": -0.02, "C24": 0.8, "C25": 0.01, "O29": -1.06, "C30": 0.67, "O31": -1.11, "C32": 0.95, "O33": -1.11}, "work_function_eV": {"the_layer_alone": 4.97, "with_it": 3.86}, "wavenumbers_cm-1": "32i 34 44 46 62 64 71 76 82 84 92 105 120 122 138 159 163 184 194 199 219 230 243 252 263 264 282 295 313 326 411 416 437 439 446 501 509 522 534 547 573 595 607 620 633 669 672 783 797 889 913 926 942 960 980 988 997 1001 1011 1013 1014 1156 1194 1227 1250 1286 1317 1332 1343 1347 1355 1379 1398 1404 1410 1411 1418 1420 1422 1498 1503 1526 1588 1691 1967 2632 2722 2938 2952 2955 2963 2993 3010 3031 3050 3054 3061 3091 3107", "structure_Å": "Ru1 0.00 0.00 2.98; C2 -0.69 4.28 2.70; H3 -1.62 4.48 2.10; H4 -0.71 5.01 3.52; H5 0.17 4.46 2.05; C6 -0.71 2.87 3.20; O7 -0.36 1.95 2.35; C8 -1.11 2.66 4.53; H9 -1.38 3.56 5.08; C10 -1.27 1.45 5.22; C11 -1.89 1.45 6.59; H12 -1.17 1.04 7.32; H13 -2.77 0.79 6.60; H14 -2.19 2.46 6.91; O15 -0.94 0.29 4.80; C16 -4.26 -1.20 3.04; H17 -4.63 -1.29 1.99; H18 -4.51 -0.17 3.34; H19 -4.79 -1.93 3.66; C20 -2.80 -1.40 3.08; O21 -2.07 -0.49 2.39; C22 -2.20 -2.45 3.72; H23 -2.88 -3.18 4.17; C24 -0.80 -2.72 3.89; C25 -0.42 -4.08 4.39; H26 -0.80 -4.86 3.71; H27 0.67 -4.16 4.47; H28 -0.87 -4.27 5.38; O29 0.15 -1.91 3.68; C30 1.64 -1.09 1.65; O31 2.45 -1.76 2.22; C32 1.61 0.57 3.62; O33 2.60 0.98 4.07; Ru(s) 0.51 -0.58 0.22; Ru(s) -0.79 1.84 0.06; Si(l) -2.03 -0.35 0.57; Ru(s) 1.86 -2.98 0.00"}}, "notes": ["On the clean face's lowest proposed path DFT found no saddle, as it only falls towards the products, so there is no top to compare.", "In RPBE the reactant lies above the free molecule at this structure, so barriers and rates from that state mean little there."], "doubts": ["Some of these results are doubtful; see the notes after them."], "notes_on_the_results": {"doubts": ["In rev-vdW-DF2 1 of 5 starts of Ru(acac)2(CO)2* on the clean face didn't stay as they were. The lowest of those became Ru(acac)2(CO)* + CO*, 0.40 eV below the given state, which may be short-lived."]}, "run_times": ["a search for a fragment's layers with the learned potential PET-MAD (140 atoms): 3,524 s on 16 vCPUs (Intel Xeon).", "anneals by molecular dynamics, and relaxations with a learned potential, and not DFT (110 atoms): 104 s on one shared H100.", "relaxations with a learned potential, and not DFT (110 atoms): 2 s on one shared H100.", "rev-vdW-DF2 relaxation of a slab in our DFT code, 2 runs (110 atoms): 176 to 460 s each on 16 vCPUs (Intel Xeon).", "rev-vdW-DF2 single point on a slab in our DFT code, with a search for lower electronic states, 4 runs (110 to 143 atoms): 123 to 4,212 s each on 16 vCPUs (Intel Xeon).", "a search for a fragment's poses with the learned potential PET-MAD (143 atoms): 2,691 s on 16 vCPUs (AMD EPYC).", "a search for a step's saddles with the learned potential PET-MAD (143 atoms): 1,711 s on 16 vCPUs (AMD EPYC).", "rev-vdW-DF2 search for a saddle and its ends in our DFT code, with the learned potential PET-MAD choosing the steps (143 atoms): 3,344 s on 16 vCPUs (Intel Xeon).", "r²SCAN+rVV10 single point on a slab in our DFT code, with a search for lower electronic states, 2 runs (110 to 143 atoms): 352 to 690 s each on 16 vCPUs (AMD EPYC, Intel Xeon).", "optB88-vdW single point on a slab in our DFT code, with a search for lower electronic states, 2 runs (110 to 143 atoms): 72 to 138 s each on 16 vCPUs (AMD EPYC, Intel Xeon).", "RPBE single point on a slab in our DFT code, with a search for lower electronic states, 2 runs (110 to 143 atoms): 66 to 73 s each on 16 vCPUs (AMD EPYC).", "rev-vdW-DF2 force constants of an adsorbate by finite differences in our DFT code, 6 runs (143 atoms): 1,394 to 4,717 s each on 16 vCPUs (AMD EPYC, Intel Xeon)."]}